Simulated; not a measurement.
{"material": "amorphous SiO₂/largely crystalline HfO₂ with an oxide layer of 50% Al and 50% Na", "family": "dipole layers between amorphous silica and largely crystalline hafnia", "design": {"dopant": "Na", "codopant": "Al", "share": 50}, "added_cations_1e14_per_cm2": {"Al": 3.63, "Na": 3.63}, "method": "Learned potentials made this structure. NEP89 quenched the two films, and PET-MAD relaxed them, and then, with every mass set to 25 u, melted the middle of the stack at 5000 K, held it at 3200 K for 4.5 ps, cooled it to 1400 K in 9 ps and then to 100 K, and relaxed it. r²SCAN at 500 eV (PAW, Γ point, dipole correction) then relaxed it for up to 12 steps, towards 0.12 eV/Å. Atoms tagged 0 stayed where the potentials put them, and those tagged 2 moved as one body. The undoped stacks' and crystalline oxides' values were calculated beforehand in the DFT code, with the same PAW files. A threshold shift is the vacuum step of a blank, which is the same stack with a layer of HfO₂, less this stack's.", "check_against_measurements": "This method missed its check: for six elements, differences between mean shifts were 0.32 V off, where 0.25 was allowed and predicting no change gives 0.44. That supports a large change's direction, and not its size. The other quantities are unchecked. Measured with Al alone, in other stacks: +40 mV for each 10¹⁴/cm² (Suarez-Segovia et al., IEEE Electron Device Letters), and +0.12 V for 0.56 nm of its oxide (Zheng et al., IEEE Transactions on Electron Devices, 2022). No measured shift was compared for Na.", "limits": "There is no silicon channel, gate metal or fixed charge, and the layer was put at the interface by hand. The potentials have no explicit long-range electrostatics. PET-MAD's energies favour large dipoles more than r²SCAN's do, so it probably exaggerates differences between layers. The slab's free faces can set its gap. The melt's height is fixed by an assumed volume for each oxide, which the added thickness mostly repeats.", "note": "This is one small glass. Its step scatters from glass to glass by 0.6 to 1.2 V, depending on the layer, so only the mean of many is a prediction. A state's shares are as the DFT code divides it among the atoms, and another division would give other shares.", "zero_of_the_shifts": "The blank only adds HfO₂ to HfO₂, which should shift nothing, yet its vacuum step lies 0.26 ± 0.05 V from that of the stack with no layer, for an unknown cause. So the zero of these shifts is unsure by about that much, and those from the blank were mostly more negative than the measured ones.", "threshold_shift_of_all_cells_V": {"mean": -0.811, "standard_error": 0.077, "cells": 125, "mean_from_the_stack_with_no_layer": -0.545}, "r2SCAN": {"vacuum_step_hafnia_less_silica_eV": -0.174, "slab_gap_eV": 4.27, "highest_filled_state_shares": {"Si": 0.0, "O": 0.95, "Hf": 0.05, "Al": 0.0, "Na": 0.0}, "lowest_empty_state_shares": {"Si": 0.23, "O": 0.67, "Hf": 0.01, "Al": 0.01, "Na": 0.08}, "threshold_shift_V": -1.658, "largest_force_left_eV_per_angstrom": 0.074, "dopants": {"Al": {"effective_coordination_number": 3.93, "oxygen_bond_angstrom": 1.776, "share_of_its_oxygens_on_Si": 0.5, "share_of_its_oxygens_on_Hf": 0.5}, "Na": {"effective_coordination_number": 3.69, "oxygen_bond_angstrom": 2.404, "share_of_its_oxygens_on_Si": 0.38, "share_of_its_oxygens_on_Hf": 0.54}}, "Si_O_Si_bridges": 44, "oxygens_on_one_Si": 8, "O_O_bonds": 0}, "structure_from_the_learned_potentials": {"cell_angstrom": [10.5, 10.5, 29.0], "elements": "Si O O O O Si O Si O O O O O O O O Si O O O O Si Si O Si Si Si Si O O O O O O O O O Si O O O Si Si O O O Si O Si Si Si Si O O Si O O O O O O O Si Si O O Si Si O Si O O Hf O O O Hf O O Hf O Hf Hf Hf O O O Hf Hf Hf O O O O O O O O O O O Hf O Hf Hf O O O Hf Hf O Hf O Hf O O O O O Hf Hf O O O O O Hf O O O O Hf Hf O Hf O O O O O O O Hf Hf Al O O Na O O Al Al Na Na O O Na O O Al", "tags": "1111100110011010000000000111011101111111110010011001101101101011000000012121111111212112121212121221222211211111112122222122211122122111222212221111111111111111", "positions_angstrom": [[1.378, 8.78, 12.896], [6.349, 4.217, 14.316], [7.659, 9.768, 12.961], [1.973, 7.582, 11.926], [4.089, 0.139, 10.708], [8.188, 0.898, 7.14], [1.486, 5.811, 5.491], [2.684, 0.523, 11.437], [0.228, 5.793, 12.415], [5.612, 6.841, 7.488], [10.018, 4.666, 8.75], [8.066, 3.065, 10.175], [10.448, 2.057, 15.548], [2.063, 1.444, 8.111], [8.759, 9.08, 10.655], [3.98, 1.221, 6.162], [5.26, 0.381, 6.733], [0.76, 6.857, 7.806], [5.217, 0.581, 8.334], [10.128, 4.132, 6.244], [8.543, 2.496, 7.467], [6.962, 6.324, 8.286], [1.515, 7.2, 6.4], [6.756, 0.891, 6.328], [4.861, 9.972, 9.442], [1.637, 6.004, 11.652], [9.408, 2.285, 10.728], [7.018, 0.296, 14.106], [9.312, 0.175, 6.166], [2.537, 2.088, 11.835], [8.263, 5.181, 11.732], [2.746, 4.878, 12.082], [3.102, 7.544, 6.614], [10.358, 9.323, 12.628], [6.056, 3.731, 11.695], [2.422, 10.064, 12.732], [6.245, 9.393, 10.081], [9.032, 1.594, 16.027], [1.559, 0.031, 10.375], [10.325, 1.722, 9.51], [6.644, 5.414, 9.65], [5.812, 3.186, 13.22], [1.259, 4.335, 6.204], [4.125, 8.691, 8.749], [1.523, 5.802, 10.062], [7.865, 5.227, 7.421], [2.407, 1.551, 6.481], [7.951, 5.951, 16.008], [9.6, 4.641, 12.538], [0.943, 5.465, 8.628], [9.067, 4.085, 7.499], [7.721, 9.157, 9.43], [5.795, 10.041, 14.825], [0.387, 9.993, 8.03], [8.998, 9.929, 12.004], [6.473, 1.688, 13.441], [1.448, 0.438, 5.785], [9.053, 1.006, 11.664], [4.195, 3.106, 13.473], [7.754, 7.709, 8.719], [10.155, 3.348, 11.692], [8.077, 10.421, 8.485], [7.241, 4.364, 10.769], [2.702, 3.414, 12.836], [0.643, 8.482, 5.848], [5.111, 9.277, 6.409], [0.287, 9.986, 6.407], [4.492, 8.036, 7.292], [2.027, 2.975, 5.747], [0.948, 0.635, 9.031], [1.867, 4.512, 7.708], [0.882, 2.652, 19.574], [8.546, 9.668, 21.97], [8.83, 4.389, 18.028], [4.665, 9.661, 23.457], [6.082, 2.728, 19.704], [10.311, 0.877, 19.357], [3.711, 0.851, 17.932], [8.989, 0.957, 17.588], [2.309, 6.112, 17.982], [6.03, 8.524, 17.324], [4.903, 7.929, 19.404], [0.712, 0.906, 23.067], [2.354, 9.622, 18.114], [7.431, 0.919, 21.687], [3.257, 9.345, 16.127], [8.673, 7.971, 17.869], [5.963, 0.914, 23.081], [7.682, 6.065, 17.985], [3.303, 6.152, 21.976], [3.571, 9.644, 19.823], [1.856, 9.654, 23.495], [6.111, 6.331, 19.301], [4.666, 6.155, 23.458], [3.607, 6.144, 19.891], [1.858, 6.151, 23.495], [0.843, 9.61, 19.648], [7.111, 6.167, 23.509], [1.861, 2.652, 23.494], [0.825, 6.07, 19.384], [4.716, 4.411, 21.493], [0.714, 7.904, 23.072], [4.712, 0.909, 21.495], [0.713, 4.404, 23.071], [2.429, 2.538, 18.1], [1.202, 0.816, 17.844], [4.669, 2.663, 23.45], [8.839, 6.203, 19.807], [7.478, 2.764, 18.249], [10.189, 7.904, 19.307], [0.977, 4.122, 17.376], [5.004, 0.941, 19.422], [2.729, 2.644, 16.128], [10.273, 4.34, 19.361], [9.958, 0.918, 21.484], [3.616, 2.644, 19.833], [9.963, 7.913, 21.488], [4.716, 7.904, 21.498], [9.916, 9.668, 23.442], [5.962, 4.414, 23.083], [8.549, 6.167, 21.976], [3.534, 7.752, 17.996], [7.434, 7.916, 21.69], [7.112, 2.665, 23.503], [7.108, 9.665, 23.5], [8.821, 9.765, 19.752], [4.945, 4.492, 19.386], [6.468, 0.974, 17.892], [2.185, 0.904, 21.679], [9.917, 6.162, 23.449], [8.826, 2.551, 19.804], [8.547, 2.668, 21.972], [3.302, 9.655, 21.978], [1.003, 7.994, 17.7], [7.485, 9.722, 18.182], [2.329, 6.207, 15.999], [9.96, 4.416, 21.487], [2.189, 7.902, 21.686], [7.433, 4.421, 21.692], [2.185, 4.403, 21.681], [3.542, 4.446, 17.968], [9.919, 2.664, 23.444], [5.964, 7.911, 23.085], [3.301, 2.656, 21.973], [5.014, 8.846, 15.906], [4.508, 7.553, 14.815], [8.283, 0.464, 15.12], [4.251, 4.628, 15.672], [1.406, 8.223, 14.386], [6.14, 9.62, 19.661], [7.873, 4.431, 15.17], [2.814, 7.736, 15.321], [5.802, 7.99, 13.034], [10.18, 7.159, 15.755], [6.306, 4.378, 17.778], [9.221, 4.37, 14.055], [3.537, 0.884, 15.123], [1.584, 3.569, 13.949], [7.971, 2.847, 16.103], [1.188, 3.293, 15.65]]}, "structure_after_r2SCAN": {"cell_angstrom": [10.5, 10.5, 29.0], "elements": "Si O O O O Si O Si O O O O O O O O Si O O O O Si Si O Si Si Si Si O O O O O O O O O Si O O O Si Si O O O Si O Si Si Si Si O O Si O O O O O O O Si Si O O Si Si O Si O O Hf O O O Hf O O Hf O Hf Hf Hf O O O Hf Hf Hf O O O O O O O O O O O Hf O Hf Hf O O O Hf Hf O Hf O Hf O O O O O Hf Hf O O O O O Hf O O O O Hf Hf O Hf O O O O O O O Hf Hf Al O O Na O O Al Al Na Na O O Na O O Al", "tags": "1111100110011010000000000111011101111111110010011001101101101011000000012121111111212112121212121221222211211111112122222122211122122111222212221111111111111111", "positions_angstrom": [[1.523, 8.751, 12.876], [6.504, 4.162, 14.392], [7.809, 9.754, 12.935], [2.102, 7.582, 11.863], [4.105, 0.164, 10.685], [8.188, 0.898, 7.14], [1.486, 5.811, 5.491], [2.718, 0.552, 11.434], [0.376, 5.784, 12.421], [5.612, 6.841, 7.488], [10.018, 4.666, 8.75], [8.125, 3.048, 10.192], [10.767, 2.021, 15.467], [2.063, 1.444, 8.111], [8.821, 9.089, 10.622], [3.98, 1.221, 6.162], [5.26, 0.381, 6.733], [0.76, 6.857, 7.806], [5.217, 0.581, 8.334], [10.128, 4.132, 6.244], [8.543, 2.496, 7.467], [6.962, 6.324, 8.286], [1.515, 7.2, 6.4], [6.756, 0.891, 6.328], [4.861, 9.972, 9.442], [1.764, 6.0, 11.624], [9.483, 2.283, 10.714], [7.237, 0.31, 14.089], [9.312, 0.175, 6.166], [2.615, 2.114, 11.834], [8.434, 5.242, 11.62], [2.895, 4.882, 12.009], [3.102, 7.544, 6.614], [10.481, 9.242, 12.597], [6.214, 3.8, 11.748], [2.501, 10.074, 12.713], [6.256, 9.392, 10.07], [9.352, 1.558, 15.949], [1.569, 0.073, 10.386], [10.32, 1.724, 9.444], [6.686, 5.409, 9.649], [5.984, 3.181, 13.24], [1.259, 4.335, 6.204], [4.125, 8.691, 8.749], [1.565, 5.789, 10.041], [7.865, 5.227, 7.421], [2.407, 1.551, 6.481], [8.28, 5.898, 15.958], [9.731, 4.644, 12.458], [0.943, 5.465, 8.628], [9.067, 4.085, 7.499], [7.737, 9.159, 9.435], [6.041, 10.07, 14.85], [0.387, 9.993, 8.03], [9.141, 9.906, 11.98], [6.665, 1.688, 13.412], [1.448, 0.438, 5.785], [9.227, 0.992, 11.668], [4.364, 3.092, 13.41], [7.754, 7.709, 8.719], [10.29, 3.368, 11.593], [8.077, 10.421, 8.485], [7.352, 4.393, 10.759], [2.867, 3.44, 12.814], [0.643, 8.482, 5.848], [5.111, 9.277, 6.409], [0.287, 9.986, 6.407], [4.492, 8.036, 7.292], [2.027, 2.975, 5.747], [0.948, 0.635, 9.031], [1.867, 4.512, 7.708], [1.319, 2.6, 19.527], [9.003, 9.615, 21.909], [9.228, 4.338, 17.974], [5.122, 9.608, 23.395], [6.508, 2.68, 19.668], [10.724, 0.833, 19.296], [4.118, 0.802, 17.863], [9.368, 0.9, 17.493], [2.724, 6.092, 17.945], [6.401, 8.512, 17.255], [5.326, 7.888, 19.342], [1.169, 0.854, 23.006], [2.744, 9.585, 18.08], [7.888, 0.866, 21.626], [3.539, 9.308, 16.07], [9.074, 7.912, 17.801], [6.42, 0.861, 23.019], [8.085, 6.008, 17.947], [3.76, 6.099, 21.915], [4.008, 9.598, 19.757], [2.314, 9.601, 23.433], [6.527, 6.29, 19.24], [5.123, 6.103, 23.397], [4.035, 6.104, 19.817], [2.315, 6.099, 23.434], [1.27, 9.568, 19.601], [7.568, 6.115, 23.447], [2.318, 2.6, 23.433], [1.246, 6.018, 19.33], [5.173, 4.359, 21.432], [1.171, 7.852, 23.01], [5.169, 0.856, 21.434], [1.17, 4.352, 23.009], [2.838, 2.486, 18.045], [1.594, 0.772, 17.78], [5.126, 2.611, 23.388], [9.27, 6.158, 19.743], [7.883, 2.712, 18.217], [10.593, 7.861, 19.254], [1.334, 4.051, 17.34], [5.423, 0.888, 19.36], [3.069, 2.603, 16.058], [10.696, 4.284, 19.291], [10.416, 0.866, 21.422], [4.051, 2.597, 19.759], [10.42, 7.86, 21.426], [5.173, 7.851, 21.437], [10.373, 9.615, 23.38], [6.419, 4.361, 23.021], [9.006, 6.115, 21.915], [3.958, 7.721, 17.916], [7.891, 7.863, 21.629], [7.569, 2.612, 23.441], [7.565, 9.612, 23.438], [9.254, 9.714, 19.674], [5.351, 4.437, 19.32], [6.874, 0.924, 17.856], [2.642, 0.851, 21.618], [10.374, 6.109, 23.388], [9.268, 2.488, 19.734], [9.004, 2.616, 21.91], [3.759, 9.602, 21.916], [1.404, 7.945, 17.662], [7.888, 9.667, 18.12], [2.669, 6.175, 15.956], [10.417, 4.363, 21.426], [2.646, 7.85, 21.625], [7.89, 4.368, 21.631], [2.642, 4.351, 21.62], [3.934, 4.398, 17.903], [10.376, 2.611, 23.382], [6.422, 7.859, 23.024], [3.758, 2.603, 21.911], [5.305, 8.814, 15.896], [4.807, 7.55, 14.768], [8.571, 0.474, 15.01], [4.494, 4.585, 15.618], [1.654, 8.175, 14.352], [6.58, 9.559, 19.612], [8.081, 4.371, 15.162], [3.104, 7.71, 15.26], [6.22, 7.89, 13.1], [10.518, 7.124, 15.766], [6.707, 4.323, 17.733], [9.298, 4.268, 13.924], [3.862, 0.832, 15.092], [1.802, 3.66, 13.962], [8.29, 2.804, 16.065], [1.508, 3.245, 15.646]]}, "run_times": ["melt and quench of 2 cells with the learned potential PET-MAD, 64 runs (160 atoms): 2,497 to 6,176 s each on 4 vCPUs (AMD EPYC, Intel Xeon).", "r²SCAN relaxation, 125 runs (160 atoms): 102 to 936 s each on 16 vCPUs (AMD EPYC, Intel Xeon).", "HSE06 single point, 4 runs (160 atoms): 386 to 855 s each on 16 vCPUs (AMD EPYC, Intel Xeon)."]}